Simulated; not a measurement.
{"formula": "Cu15Si4", "space_group": "I-43d", "property": "orbital make-up of the electronic states", "method": {"name": "r²SCAN, with Löwdin's projections of the states", "program": "our DFT code", "known_error": "In our tests on 61 crystals, our DFT code and VASP agreed within 0.05 eV on a centre and 1 point on a share nine times in ten, but another choice of orbitals often changes a share by 10 to 60% of itself, and typically moves a centre by 0.1 eV, or by 0.3 for an early metal's d and 0.7 for a metal's p."}, "notes": ["Our DFT code projects the states on free atoms' orbitals, made orthogonal by Löwdin's method, and our own script averages over energy, so counts and shares are approximate.", "A shell's centre is the mean energy of the middle 80% of its filled states, over all its element's atoms, and its marks are the means around their 10% and 90% points. Its count includes its share of the bonds, so a formally empty shell has one too.", "Energies are from the Fermi level, and states are counted down to −12 eV, or −17 for Si 3p. A shell may have gaps between its marks, so its centre is a mean and needn't be a level. Weight in a distant band can pull a mark far out, and the centre too.", "Densities of states are of both spins, and are converged to about 5%, except beside narrow peaks and in dips. Those at the Fermi level are averaged over about 0.1 eV, so beside a steep edge they take in its tail.", "The rest of the states lies in shells that aren't named, such as most elements' outer s, or in no orbital, as between the atoms. Most metals' empty p shells aren't projected on, so their neighbours' counts and shares take in part of that weight."], "values": {"filled_shells": {"Cu 3d": {"electrons_per_atom": 9.8, "centre_eV": -3.54, "lower_mark_eV": -5.1, "upper_mark_eV": -2.3}, "Si 3p": {"electrons_per_atom": 3.6, "centre_eV": -4.53, "lower_mark_eV": -7.5, "upper_mark_eV": -0.8}}, "states_at_the_fermi_level_per_eV_per_atom": 0.2, "mean_states_per_eV_per_atom_in_ranges_from_the_fermi_level": {"−1.5 to 0 eV": 0.33, "−0.3 to 0 eV": 0.23, "0 to 0.3 eV": 0.19, "0 to 1.5 eV": 0.16}, "shares_at_the_fermi_level_percent": {"Si 3p": 33, "Cu 3d": 29, "the rest": 38}, "states_at_the_fermi_level_per_eV_per_atom_of_its_element": {"Cu 3d": 0.073, "Si 3p": 0.31}}, "structure": {"cell": {"a": 9.613}, "sites": [["Cu", "12a", 0.375, 0, 0.25], ["Cu", "48e", 0.0388, 0.3874, 0.1626], ["Si", "16c", 0.2059, 0.2059, 0.2059]], "relaxed_in": "r²SCAN", "starting_structure": "a measured one from the Crystallography Open Database"}, "ground_state": {"method": "r²SCAN", "program": "our DFT code", "energy_above_hull_meV_per_atom": 2, "magnetic_order": "none"}, "notes_on_the_results": {"notes": ["Within 1.5 eV of the Fermi level the density of states, per eV and atom and averaged over about 0.1 eV, is highest (0.45) at the lower end of that range. Within 1.5 eV of the Fermi level it is lowest (0.074) at +1.10 eV."]}, "run_times": {"this_property": ["Our DFT code, r²SCAN single point with density of states (38 atoms, 6×6×6 k-mesh, 10×10×10 k-mesh for the density of states): 3.1 min on 16 vCPUs (AMD EPYC)."]}}